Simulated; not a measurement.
{"material": "amorphous SiO₂/largely crystalline HfO₂ with an oxide layer of 50% La and 50% Sr", "family": "dipole layers between amorphous silica and largely crystalline hafnia", "design": {"dopant": "La", "codopant": "Sr", "share": 50}, "added_cations_1e14_per_cm2": {"La": 3.63, "Sr": 3.63}, "method": "Learned potentials made this structure. NEP89 quenched the two films, and PET-MAD relaxed them, and then, with every mass set to 25 u, melted the middle of the stack at 5000 K, held it at 3200 K for 4.5 ps, cooled it to 1400 K in 9 ps and then to 100 K, and relaxed it. r²SCAN at 500 eV (PAW, Γ point, dipole correction) then relaxed it for up to 12 steps, towards 0.12 eV/Å. Atoms tagged 0 stayed where the potentials put them, and those tagged 2 moved as one body. The undoped stacks' and crystalline oxides' values were calculated beforehand in the DFT code, with the same PAW files. A threshold shift is the vacuum step of a blank, which is the same stack with a layer of HfO₂, less this stack's.", "check_against_measurements": "This method missed its check: for six elements, differences between mean shifts were 0.32 V off, where 0.25 was allowed and predicting no change gives 0.44. That supports a large change's direction, and not its size. The other quantities are unchecked. Measured with Sr alone, in other stacks: the most negative of five caps of unknown dose (Kirsch et al., Applied Physics Letters, 2008), whose shifts were 0.25 to 0.6 V in size (Sivasubramani et al., VLSI Symposium 2007).", "limits": "There is no silicon channel, gate metal or fixed charge, and the layer was put at the interface by hand. The potentials have no explicit long-range electrostatics. PET-MAD's energies favour large dipoles more than r²SCAN's do, so it probably exaggerates differences between layers. The slab's free faces can set its gap. The melt's height is fixed by an assumed volume for each oxide, which the added thickness mostly repeats.", "note": "This is one small glass. Its step scatters from glass to glass by 0.6 to 1.2 V, depending on the layer, so only the mean of many is a prediction. A state's shares are as the DFT code divides it among the atoms, and another division would give other shares.", "zero_of_the_shifts": "The blank only adds HfO₂ to HfO₂, which should shift nothing, yet its vacuum step lies 0.26 ± 0.05 V from that of the stack with no layer, for an unknown cause. So the zero of these shifts is unsure by about that much, and those from the blank were mostly more negative than the measured ones.", "threshold_shift_of_all_cells_V": {"mean": -0.976, "standard_error": 0.083, "cells": 127, "mean_from_the_stack_with_no_layer": -0.716}, "r2SCAN": {"vacuum_step_hafnia_less_silica_eV": 0.699, "slab_gap_eV": 3.527, "highest_filled_state_shares": {"O": 0.95, "Si": 0.0, "Hf": 0.04, "Sr": 0.0, "La": 0.0}, "lowest_empty_state_shares": {"O": 0.65, "Si": 0.18, "Hf": 0.01, "Sr": 0.09, "La": 0.06}, "threshold_shift_V": -1.246, "largest_force_left_eV_per_angstrom": 0.114, "dopants": {"La": {"effective_coordination_number": 5.24, "oxygen_bond_angstrom": 2.386, "share_of_its_oxygens_on_Si": 0.48, "share_of_its_oxygens_on_Hf": 0.57}, "Sr": {"effective_coordination_number": 4.67, "oxygen_bond_angstrom": 2.487, "share_of_its_oxygens_on_Si": 0.44, "share_of_its_oxygens_on_Hf": 0.56}}, "Si_O_Si_bridges": 43, "oxygens_on_one_Si": 10, "O_O_bonds": 0}, "structure_from_the_learned_potentials": {"cell_angstrom": [10.5, 10.5, 29.0], "elements": "O O Si Si O O O O O Si O O O Si Si Si O O Si O Si O O Si O Si O Si O O O O O O O Si Si O Si O Si Si Si O O O Si Si O Si O O O O Si O O Si O O O O O O Si O O O O O Si O Hf O O O O Hf Hf Hf O O O O O Hf O Hf O Hf O O O O Hf Hf O O Hf O O O Hf Hf Hf O O O O Hf O O Hf O O Hf Hf O O O O O O O O Hf O Hf O O O O Hf O O O Hf Hf O Hf O O Hf O Sr Sr O O O O Sr La O O O La La O O O Sr La", "tags": "010111000101001111101011001110110110000000100001010000011011101101010011221212221111212121112222121211121222112221121122122111121112122122211212111111111111111111", "positions_angstrom": [[4.548, 9.423, 6.154], [9.814, 3.448, 9.275], [1.286, 8.733, 8.763], [0.719, 2.67, 9.522], [10.185, 1.644, 13.653], [3.228, 0.807, 10.357], [8.358, 1.677, 8.324], [8.595, 7.397, 7.618], [8.01, 4.345, 7.429], [4.132, 6.561, 10.149], [7.079, 8.586, 5.664], [0.693, 1.627, 10.777], [4.397, 6.359, 8.541], [4.321, 5.8, 7.044], [7.037, 10.321, 13.6], [0.995, 0.729, 13.887], [9.2, 8.541, 10.176], [6.828, 8.259, 11.019], [9.193, 5.564, 11.448], [0.946, 1.65, 8.306], [9.363, 7.322, 9.078], [2.76, 8.645, 8.076], [5.829, 1.321, 9.512], [4.39, 4.198, 11.93], [8.089, 6.135, 5.438], [7.242, 4.876, 6.085], [2.067, 1.609, 14.637], [4.314, 1.846, 9.697], [0.59, 9.851, 14.698], [6.336, 0.711, 5.182], [2.525, 6.314, 10.35], [0.359, 5.372, 11.542], [6.229, 2.314, 7.222], [5.696, 7.187, 13.302], [8.382, 4.268, 11.908], [0.662, 1.818, 6.696], [0.393, 9.435, 6.088], [3.767, 2.085, 8.156], [6.037, 2.273, 5.624], [2.039, 2.406, 6.12], [8.977, 3.139, 7.893], [6.831, 1.205, 8.222], [1.794, 0.381, 10.927], [0.237, 0.528, 5.789], [6.647, 10.227, 7.601], [4.456, 2.57, 5.483], [3.451, 2.866, 6.739], [8.037, 9.319, 11.034], [1.895, 8.942, 5.647], [1.81, 5.008, 10.96], [9.952, 2.892, 6.61], [6.951, 3.549, 5.112], [3.434, 4.455, 7.021], [9.718, 8.455, 5.495], [8.378, 7.651, 6.03], [4.43, 2.974, 10.852], [1.787, 3.831, 9.826], [3.227, 8.516, 6.502], [5.696, 9.713, 12.82], [8.932, 6.694, 12.568], [7.966, 0.289, 10.477], [3.613, 6.975, 6.174], [5.016, 4.128, 13.386], [4.385, 7.952, 10.97], [6.135, 9.835, 6.104], [8.892, 6.006, 9.897], [0.512, 7.299, 8.94], [8.363, 9.592, 12.704], [0.296, 9.447, 7.702], [5.799, 5.492, 6.478], [5.582, 8.232, 12.089], [1.355, 9.512, 10.174], [1.518, 0.045, 22.358], [5.352, 8.799, 21.879], [9.208, 6.996, 19.866], [0.149, 0.049, 23.831], [1.221, 7.048, 20.206], [9.355, 1.795, 23.458], [1.517, 7.045, 22.357], [9.355, 8.793, 23.461], [6.521, 0.064, 20.17], [1.268, 0.076, 20.206], [3.722, 5.26, 18.338], [6.237, 8.632, 17.971], [5.398, 7.048, 23.837], [7.74, 6.891, 18.111], [8.209, 0.045, 23.886], [5.138, 5.308, 19.774], [2.629, 1.795, 22.074], [10.297, 5.292, 19.748], [1.259, 3.512, 20.176], [3.167, 10.156, 16.666], [0.15, 7.048, 23.831], [8.209, 3.546, 23.885], [4.102, 8.794, 23.462], [6.766, 7.045, 22.363], [6.403, 2.018, 18.1], [0.102, 5.301, 21.874], [2.076, 8.692, 15.703], [7.877, 1.795, 22.074], [3.158, 7.221, 16.643], [9.316, 0.036, 19.631], [7.758, 3.562, 18.63], [1.517, 3.545, 22.357], [5.397, 8.8, 19.803], [8.209, 7.044, 23.888], [5.398, 0.047, 23.835], [7.878, 5.296, 22.074], [8.962, 5.166, 18.065], [5.174, 1.783, 19.713], [7.88, 8.794, 22.075], [5.398, 3.547, 23.837], [4.101, 5.295, 23.463], [9.2, 3.516, 20.069], [1.187, 1.778, 18.168], [4.102, 1.794, 23.464], [2.471, 0.169, 18.498], [6.527, 3.498, 20.268], [0.103, 8.8, 21.874], [5.351, 5.3, 21.88], [6.546, 7.038, 20.152], [0.149, 3.546, 23.829], [2.957, 3.546, 23.885], [4.009, 7.29, 19.739], [1.045, 7.106, 14.654], [10.345, 1.794, 19.725], [6.998, 9.939, 15.169], [6.767, 0.044, 22.363], [3.719, 1.848, 18.21], [4.052, 3.513, 20.033], [9.09, 2.14, 17.866], [2.957, 0.045, 23.886], [2.465, 6.868, 18.522], [0.102, 1.8, 21.872], [2.631, 8.796, 22.071], [1.404, 8.768, 18.157], [9.354, 5.295, 23.459], [6.766, 3.546, 22.363], [5.351, 1.8, 21.879], [2.588, 3.586, 18.514], [6.446, 5.158, 18.29], [2.956, 7.045, 23.884], [10.308, 8.715, 19.616], [2.63, 5.296, 22.072], [4.085, 1.829, 15.761], [7.148, 5.454, 13.901], [1.175, 5.285, 18.255], [7.107, 1.401, 13.39], [7.136, 6.729, 16.147], [9.033, 8.527, 17.931], [0.321, 2.772, 16.105], [7.853, 0.04, 17.792], [4.941, 5.43, 10.987], [2.553, 3.668, 16.432], [3.411, 8.593, 14.381], [5.412, 8.212, 15.644], [0.197, 8.127, 12.986], [4.041, 10.341, 19.677], [2.752, 4.514, 12.201], [1.584, 0.005, 12.48], [2.896, 5.457, 14.853], [8.682, 1.963, 11.896]]}, "structure_after_r2SCAN": {"cell_angstrom": [10.5, 10.5, 29.0], "elements": "O O Si Si O O O O O Si O O O Si Si Si O O Si O Si O O Si O Si O Si O O O O O O O Si Si O Si O Si Si Si O O O Si Si O Si O O O O Si O O Si O O O O O O Si O O O O O Si O Hf O O O O Hf Hf Hf O O O O O Hf O Hf O Hf O O O O Hf Hf O O Hf O O O Hf Hf Hf O O O O Hf O O Hf O O Hf Hf O O O O O O O O Hf O Hf O O O O Hf O O O Hf Hf O Hf O O Hf O Sr Sr O O O O Sr La O O O La La O O O Sr La", "tags": "010111000101001111101011001110110110000000100001010000011011101101010011221212221111212121112222121211121222112221121122122111121112122122211212111111111111111111", "positions_angstrom": [[4.548, 9.423, 6.154], [9.827, 3.44, 9.263], [1.286, 8.733, 8.763], [0.737, 2.675, 9.509], [10.166, 1.504, 13.627], [3.238, 0.741, 10.341], [8.358, 1.677, 8.324], [8.595, 7.397, 7.618], [8.01, 4.345, 7.429], [4.117, 6.548, 10.133], [7.079, 8.586, 5.664], [0.742, 1.649, 10.772], [4.397, 6.359, 8.541], [4.321, 5.8, 7.044], [7.093, 10.289, 13.48], [0.986, 0.594, 13.851], [9.195, 8.5, 10.135], [6.792, 8.253, 10.928], [9.199, 5.473, 11.351], [0.946, 1.65, 8.306], [9.37, 7.29, 9.061], [2.76, 8.645, 8.076], [5.814, 1.28, 9.489], [4.401, 4.139, 11.841], [8.089, 6.135, 5.438], [7.242, 4.876, 6.085], [2.123, 1.472, 14.479], [4.303, 1.783, 9.673], [0.661, 9.691, 14.641], [6.336, 0.711, 5.182], [2.512, 6.306, 10.322], [0.358, 5.276, 11.456], [6.229, 2.314, 7.222], [5.774, 7.016, 13.136], [8.415, 4.152, 11.781], [0.662, 1.818, 6.696], [0.393, 9.435, 6.088], [3.767, 2.085, 8.156], [6.037, 2.273, 5.624], [2.039, 2.406, 6.12], [8.977, 3.139, 7.893], [6.831, 1.205, 8.222], [1.792, 0.356, 10.914], [0.237, 0.528, 5.789], [6.647, 10.227, 7.601], [4.456, 2.57, 5.483], [3.451, 2.866, 6.739], [8.013, 9.29, 10.93], [1.895, 8.942, 5.647], [1.822, 4.977, 10.893], [9.952, 2.892, 6.61], [6.951, 3.549, 5.112], [3.434, 4.455, 7.021], [9.718, 8.455, 5.495], [8.378, 7.651, 6.03], [4.419, 2.924, 10.786], [1.823, 3.828, 9.732], [3.227, 8.516, 6.502], [5.724, 9.598, 12.84], [8.918, 6.598, 12.456], [7.943, 0.246, 10.339], [3.613, 6.975, 6.174], [5.041, 3.996, 13.277], [4.364, 7.935, 10.929], [6.135, 9.835, 6.104], [8.9, 5.944, 9.811], [0.512, 7.299, 8.94], [8.376, 9.598, 12.564], [0.296, 9.447, 7.702], [5.799, 5.492, 6.478], [5.574, 8.156, 12.035], [1.32, 9.523, 10.141], [1.921, -0.194, 21.866], [5.756, 8.56, 21.386], [9.589, 6.755, 19.384], [0.552, -0.19, 23.338], [1.593, 6.812, 19.726], [9.758, 1.556, 22.966], [1.92, 6.806, 21.864], [9.758, 8.554, 22.968], [6.914, -0.161, 19.675], [1.678, -0.145, 19.709], [4.102, 5.054, 17.892], [6.625, 8.427, 17.545], [5.801, 6.809, 23.345], [8.109, 6.698, 17.666], [8.612, -0.194, 23.394], [5.545, 5.079, 19.294], [3.033, 1.556, 21.582], [10.676, 5.059, 19.268], [1.652, 3.292, 19.698], [3.6, 9.904, 16.187], [0.553, 6.809, 23.339], [8.612, 3.306, 23.393], [4.505, 8.555, 22.97], [7.169, 6.806, 21.871], [6.8, 1.815, 17.625], [0.505, 5.062, 21.381], [2.287, 8.511, 15.401], [8.281, 1.556, 21.582], [3.525, 7.073, 16.247], [9.723, -0.194, 19.177], [8.145, 3.34, 18.16], [1.92, 3.306, 21.865], [5.763, 8.583, 19.349], [8.612, 6.805, 23.395], [5.801, -0.192, 23.343], [8.281, 5.057, 21.582], [9.349, 4.931, 17.526], [5.579, 1.549, 19.225], [8.283, 8.555, 21.582], [5.801, 3.308, 23.345], [4.505, 5.056, 22.971], [9.588, 3.306, 19.599], [1.587, 1.585, 17.694], [4.506, 1.555, 22.972], [2.863, -0.026, 18.016], [6.92, 3.279, 19.782], [0.506, 8.56, 21.382], [5.755, 5.061, 21.387], [6.941, 6.798, 19.649], [0.552, 3.307, 23.337], [3.36, 3.307, 23.393], [4.394, 7.07, 19.29], [1.134, 6.919, 14.509], [10.739, 1.568, 19.252], [7.174, 9.911, 15.028], [7.17, -0.195, 21.871], [4.122, 1.62, 17.714], [4.457, 3.276, 19.551], [9.491, 1.925, 17.432], [3.36, -0.194, 23.393], [2.845, 6.631, 18.109], [0.505, 1.561, 21.38], [3.034, 8.556, 21.578], [1.79, 8.556, 17.688], [9.757, 5.056, 22.967], [7.169, 3.306, 21.871], [5.754, 1.561, 21.387], [3.002, 3.35, 18.074], [6.827, 4.919, 17.785], [3.36, 6.806, 23.392], [10.687, 8.492, 19.143], [3.033, 5.056, 21.58], [4.348, 1.696, 15.235], [7.217, 5.278, 13.797], [1.547, 5.046, 17.758], [7.044, 1.366, 13.237], [7.411, 6.634, 15.738], [9.43, 8.296, 17.461], [0.598, 2.937, 15.855], [8.229, -0.165, 17.346], [4.926, 5.385, 10.92], [2.961, 3.506, 16.012], [3.428, 8.331, 13.906], [5.575, 8.133, 15.383], [0.218, 7.984, 12.939], [4.431, 10.118, 19.18], [2.765, 4.45, 12.112], [1.525, -0.093, 12.417], [3.169, 5.363, 14.58], [8.726, 1.865, 11.827]]}, "run_times": ["melt and quench of 2 cells with the learned potential PET-MAD, 64 runs (162 atoms): 2,197 to 5,242 s each on 4 vCPUs (AMD EPYC, Intel Xeon).", "r²SCAN relaxation, 128 runs (162 atoms): 117 to 1,333 s each on 16 vCPUs (AMD EPYC, Intel Xeon).", "HSE06 single point, 4 runs (162 atoms): 443 to 691 s each on 16 vCPUs (AMD EPYC)."]}